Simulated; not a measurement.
{"formula": "Sr2Zn4Sn3Ge", "space_group": "P-4m2", "property": "Mössbauer parameters", "of": {"nucleus": "119Sn"}, "method": {"name": "r²SCAN", "program": "dft", "known_error": "In our tests its isomer shifts missed 27 measured ones by 0.12 mm/s on average, and its splittings were typically a quarter off, and too large for tin(II)."}, "notes": ["The parameters are for atoms at rest. Velocities are for the γ ray of 23.87 keV. The splitting has the sign of eQVzz, for the excited level's tabulated quadrupole moment Q of −132 mb (Stone, IAEA, INDC(NDS)-0833, 2021). A site's number counts its element's sites in the structure's order.", "The isomer shift is against CaSnO₃ or SnO₂, from the density at the nucleus by a straight line that is fitted to the measured shifts of 27 sites. How well it ranks similar crystals hasn't been tested.", "Spin–orbit coupling is left out, which can move the gradients at and beside Sn. In our tests it moved some heavy elements' by next to nothing, and Bi's in Bi₂Se₃ by over half."], "values": {"sites": {"Sn1": {"isomer_shift_mm_per_s": 2.15, "quadrupole_splitting_mm_per_s": 1.51, "Vzz_1e21_V_per_m2": -18.3, "asymmetry": 0, "Vzz_axis": "along c"}, "Sn2": {"isomer_shift_mm_per_s": 1.77, "quadrupole_splitting_mm_per_s": 0.12, "Vzz_1e21_V_per_m2": -1.43, "asymmetry": 0.19, "Vzz_axis": "along c (towards a neighbouring Zn)"}}, "mean_isomer_shift_mm_per_s": 1.9}, "structure": {"cell": {"a": 4.57, "c": 11.188}, "sites": [["Sr", "2g", 0, 0.5, 0.2523], ["Zn", "1a", 0, 0, 0], ["Zn", "1b", 0.5, 0.5, 0], ["Zn", "2g", 0, 0.5, 0.6296], ["Sn", "1c", 0.5, 0.5, 0.5], ["Sn", "2g", 0, 0.5, 0.8646], ["Ge", "1d", 0, 0, 0.5]], "relaxed_in": "r²SCAN", "starting_structure": "a calculated one from the Alexandria database"}, "ground_state": {"method": "r²SCAN", "program": "dft", "energy_above_hull_meV_per_atom": 16, "magnetic_order": "none"}, "notes_on_the_results": {"notes": ["At Sn2, a coarser mesh of k-points changes the quadrupole splitting by 0.02 mm/s.", "By Löwdin's projections, Sn1's valence shell holds 1.55 s and 3.15 p electrons, of which the p orbital along the axis of Vzz holds 1.25 electrons, and the two across it 0.95 each on average; Sn2's valence shell holds 1.50 s and 3.73 p electrons, of which the p orbital along the axis of Vzz holds 1.27 electrons, and the two across it 1.23 each on average. These counts move charge from anions to cations, so they compare only between sites with like neighbours, and to about 0.03 electron. In our tests such counts followed large changes of a gradient, but not always those of about 10%. In a few test crystals an s electron was worth about +3.6 mm/s of shift, and a p electron −0.4."]}, "run_times": {"this_property": ["r²SCAN single point with electric field gradients (10 atoms, 1,620 k-points): 27 s on 16 vCPUs (AMD EPYC).", "r²SCAN single point with electric field gradients (10 atoms, 784 k-points): 53 s on 4 vCPUs (AMD EPYC).", "r²SCAN single point (10 atoms, 384 k-points): 41 s on 4 vCPUs (AMD EPYC).", "Together these used 13 vCPU-minutes."]}}